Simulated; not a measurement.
{"formula": "WSeS", "space_group": "P-6m2", "property": "point defect", "of": {"defect": "Se on W's site", "site": ["W", "1d", "1/3", "2/3", 0.5]}, "method": {"name": "DD-RSH-CAM supercell at one k-point, with the atoms held where r²SCAN+rVV10 left them after a search in PBEsol, and corrected for its size", "program": "VASP 6.6.1, with our DFT code for the band gap and the permittivities, and pydefect 0.10.1 for the correction", "known_error": "This sort of defect wasn't checked systematically, but donors' levels deeper than 0.1 eV were 0.4 eV from measured ones on average, and anion vacancies' 0.2 eV."}, "notes": ["Charges from +2 to −2 were calculated, in a supercell of 54 atoms whose images lie 9.7 Å apart. There, at one mean-value k-point, away from Γ, VASP relaxed 21 defect structures with PBEsol, and then, with r²SCAN+rVV10, the best at each charge that the defect held. A relaxation stops, often at its first step in the second functional, once it is predicted to gain under 4 meV more in the first or 8 meV in the second, and that gain is counted. One that runs out of steps may have up to 50 meV left. The size correction (after Kumagai and Oba) uses a static permittivity of 6.0 to 14.1 by axis. Of two sites it is on the one that is lowest at a charge of +2, by 0.71 eV in PBEsol. Its other charges were started only there, and on another site its levels may differ.", "Only the nearest neighbours are listed, so longer bonds may be left out.", "The remaining notes are on the crystal's structure and ground state.", "With spin–orbit coupling a gap in r²SCAN+rVV10 is usually too narrow, so it needn't be nearer the real one than the gap without."], "caution": "The crystal's structure or ground state is in some doubt; see the notes after the results.", "structure": {"cell": {"a": 3.232, "c": 12.826}, "sites": [["W", "1a", 0, 0, 0], ["W", "1d", "1/3", "2/3", 0.5], ["Se", "2g", 0, 0, 0.3682], ["S", "2h", "1/3", "2/3", 0.1203]], "relaxed_in": "r²SCAN+rVV10", "starting_structure": "a calculated one from the Alexandria database"}, "values": {"host_band_gap_eV": 1.25, "stable_charges": [1, 0, -1], "transition_levels": [{"charges": "+1/0", "above_valence_band_eV": 0.26, "below_conduction_band_eV": 0.99}, {"charges": "0/-1", "above_valence_band_eV": 1.1, "below_conduction_band_eV": 0.15}]}, "ground_state": {"method": "r²SCAN+rVV10", "program": "our DFT code", "energy_above_hull_meV_per_atom": 13, "magnetic_order": "none"}, "notes_on_the_results": {"notes": ["VASP then ran DD-RSH-CAM on five of the defect's structures and on the perfect cell, with the atoms held. Those are the states that were stable in r²SCAN or might become so, and the hybrid hasn't tested any other charge. The valence-band top is the perfect cell's highest level, moved by r²SCAN's step from its k-point to the true top, and the gap of 1.2 eV is DD-RSH-CAM's by our DFT code. These values leave out spin–orbit coupling, which narrows the ground state's gap by 0.11 eV. DD-RSH-CAM's share of exact exchange falls from 100% at short range to 9% at long range, which is the inverse of the crystal's electronic permittivity, and is half way between at 0.4 Å. Where a band edge is made of d levels whose shell isn't full, DD-RSH-CAM's gap can be far too wide: by 1 to 3 eV in the monoxides from MnO to NiO (Liu et al., 2020, J. Phys.: Condens. Matter 32, 015502). In our tests it is 0.7 eV too wide in TiO₂, whose shell is empty, and in LiCoO₂, whose cobalt has no moment, it is 6.5 eV where HSE06 gives 4.2.", "As the Fermi level rises through the gap, the defect's charge goes from +1 to 0, then −1. (+1/0) lies 0.26 eV above the valence-band top and 0.99 eV below the conduction-band bottom. (0/−1) lies 1.10 eV above the valence-band top and 0.15 eV below the conduction-band bottom.", "Counting from the valence-band top, the study from r²SCAN+rVV10's energies, in HSE06's gap of 1.2 eV, has (+1/0) at 0.20 eV; (0/−1) at 0.99 eV. That puts (+1/0) 0.97 eV and (0/−1) 0.19 eV below HSE06's conduction-band bottom.", "At a charge of +1, with one unpaired electron and 61% of the atoms' spin on four W, it has 4 Se at 2.50 Å and 2 W at 2.72 Å, where W had 6 Se at 2.52 Å (of which 2 Se are now 3.06 Å away), and lies 0.7 Å off the site. At a charge of 0, it has 6 Se at 2.51 to 3.03 Å and 2 W at 2.73 Å, where W had 6 Se at 2.52 Å, and lies 0.6 Å off the site. At a charge of −1, with one unpaired electron and 70% of the atoms' spin on two W, it has 6 Se at 2.51 to 3.04 Å and 2 W at 2.75 Å, where W had 6 Se at 2.52 Å, and lies 0.6 Å off the site.", "The remaining notes are on the crystal's structure and ground state.", "The crystal's relaxation began in space group P3m1 with 6 atoms in the primitive cell, and ended within 0.03 Å of the higher symmetry of space group P-6m2.", "At its size, the gap in r²SCAN+rVV10 is typically 20 to 40% too narrow, by our tests, and can be under half the real one."]}, "run_times": {"this_property": ["Our DFT code, r²SCAN DFPT permittivity and Born charges with their ground state (6 atoms, 300 k-points, further k-points of its own for the field's response): 14 s on 16 vCPUs (AMD EPYC).", "Our DFT code, RPA@r²SCAN dielectric matrix at one q-point with its ground state (6 atoms, 9 k-points, 1,041 empty bands, 150 eV screening cutoff): 14 s on 16 vCPUs (AMD EPYC).", "Our DFT code, DD-RSH-CAM single point, 2 runs (6 atoms, 243 k-points): 35 to 55 s each on 16 vCPUs (AMD EPYC).", "Our DFT code, DD-RSH-CAM's screened stand-in single point with band energies (6 atoms, 243 k-points, bands at 1 k-point): 45 s on 16 vCPUs (AMD EPYC).", "Our DFT code, r²SCAN single point, 2 runs (6 atoms): 5 s (98 k-points) and 6 s (432 k-points) on 4 vCPUs (AMD EPYC).", "Our DFT code, r²SCAN single point with band energies, 3 runs (6 atoms): from 6 s (243 k-points, bands at 4 k-points) to 14 s (300 k-points, bands at 124 k-points) on 4 vCPUs (AMD EPYC), summing to 28 s.", "Our DFT code, HSE06 single point with band energies (6 atoms, 243 k-points, bands at 1 k-point): 45 s on 16 vCPUs (AMD EPYC).", "Our DFT code, HSE06 single point (6 atoms, 243 k-points): 25 s on 16 vCPUs (AMD EPYC).", "Our DFT code, r²SCAN DFPT Γ-point phonons, permittivity and Born charges with their ground state (6 atoms, 300 k-points, further k-points of its own for the field's response): 20 s on 16 vCPUs (AMD EPYC).", "pydefect, finite-size charge corrections, 25 runs: 2 to 4 s each on 4 vCPUs, summing to 60 s.", "Its runs, timed or not, include those on the perfect crystal, and the semilocal search for the defect's structures."]}}